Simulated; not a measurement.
{"formula": "Mn2Al", "space_group": "Cmcm", "property": "relaxed structure and formation energy", "method": {"name": "r²SCAN", "program": "dft", "known_error": "On magnetic metals in our tests, it missed measured formation enthalpies by 0.08 eV per atom and volumes by 2% on average. Its competing phases and elements may have used any of our builds. Put on one zero, their energies agreed within 0.13 meV per atom in nine of ten, but about one magnetic run in fifty ended in another state."}, "notes": ["A learned potential took the relaxation's first steps, and DFT finished it. No distortion of lower symmetry was looked for, except any that an order of spins or orbitals brings, so the crystal may be unstable against one.", "The hull is built from a list of measured and predicted phases of these elements, in the same method. Most of those were relaxed by a learned potential and then loosely by DFT, which in a few left the potential's cell as it was.", "In our tests the cohesive energies of 22 transition metals missed by 0.4 eV per atom on average, and a compound carries its elements' errors in proportion.", "The states at the Fermi level are averaged over about 0.1 eV.", "A label such as Mn1 counts that element's sites, in the structure's order.", "The formation energy is relative to antiferromagnetic δ-Mn (lower in r²SCAN than its usual form) and fcc Al.", "r²SCAN can give a metal moments that are too large, or that the real one lacks, and can choose the wrong order.", "r²SCAN's large moments on Mn made several metals' volumes over 5% too large in our tests."], "caution": "Some of these results are doubtful; see the notes after them.", "values": {"formation_energy_eV_per_atom": -0.203, "energy_above_hull_meV_per_atom": 29, "cohesive_energy_eV_per_atom": 3.55, "band_gap_eV": 0.0, "states_at_fermi_level_per_eV_per_atom": 0.68, "unenhanced_sommerfeld_coefficient_mJ_per_K2_per_mol_of_atoms": 1.6, "density_g_per_cm3": 5.34, "volume_Å3_per_atom": 14.18, "magnetic_order": "ferrimagnetic", "kind_of_order_is_decided_in_this_method": true, "net_moment_μB_per_formula_unit": 0.41, "dimensions_of_bonding": 3, "is_polar": false, "nearest_neighbours_Å": {"Mn–Mn": 2.69, "Mn–Al": 2.7}, "neighbours": {"Mn1": "6 Mn (2 at 2.69, 2 at 2.71 and 2 at 2.74 Å) and 6 Al (2 at 2.70 and 4 at 2.74 Å) [cuboctahedron]", "Mn2": "8 Mn (2 at 2.69, 2 at 2.71 and 4 at 2.74 Å) and 4 Al (2 at 2.70 and 2 at 2.73 Å) [cuboctahedron]", "Al": "10 Mn (4 at 2.70, 2 at 2.73 and 4 at 2.74 Å) and 2 Al at 2.71 Å [cuboctahedron]"}, "lowest_mixture_of_other_formulas": [{"formula": "Mn3Al", "space_group": "I4/mmm", "share_of_atoms": 0.667, "formation_energy_eV_per_atom": -0.186, "structure_is_from": "our own calculations"}, {"formula": "MnAl", "space_group": "P4/mmm", "share_of_atoms": 0.333, "formation_energy_eV_per_atom": -0.324, "structure_is_from": "the Materials Project"}], "energy_above_that_mixture_meV_per_atom": 29}, "structure": {"cell": {"a": 3.835, "b": 11.358, "c": 3.905}, "sites": [["Mn", "4c", 0, 0.0844, 0.25], ["Mn", "4c", 0, 0.7507, 0.25], ["Al", "4c", 0, 0.4176, 0.25]], "relaxed_in": "r²SCAN", "before_relaxation": {"source": "a calculated one from the Alexandria database", "space_group": "Cmcm", "cell": {"a": 2.832, "b": 12.207, "c": 4.095}, "sites": [["Mn", "4c", 0, 0.092, 0.25], ["Mn", "4c", 0, 0.7433, 0.25], ["Al", "4c", 0, 0.4174, 0.25]]}}, "notes_on_the_results": {"notes": ["The crystal's relaxation moved far from the starting structure.", "Another structure of this formula, one built by analogy in space group I4/mmm, lies 9 meV per atom above the crystal."]}, "run_times": {"relaxation_and_ground_state": ["The learned potential PET-OMat, first guess at the structure, which DFT may not use (6 atoms): 11 s on 4 vCPUs (AMD EPYC).", "r²SCAN single point, 22 runs (6 atoms, spin-polarised): from 5 s (120 k-points) to 44 s (800 k-points, light settings) on 4 vCPUs (AMD EPYC), summing to 6.0 min.", "r²SCAN single point, 20 runs (spin-polarised): from 6 s (12 atoms, 270 k-points, light settings) to 13 s (12 atoms, 378 k-points, light settings) on 16 vCPUs (AMD EPYC), summing to 2.8 min.", "r²SCAN relaxation, 18 runs (spin-polarised): from 8 s (6 atoms, 450 k-points, 5 steps) to 37 s (12 atoms, 224 k-points, 10 steps) on 16 vCPUs, summing to 5.0 min.", "r²SCAN single point with band energies (6 atoms, 972 k-points, bands at 375 k-points, spin-polarised): 14 s on 16 vCPUs (AMD EPYC).", "Together these used 2.6 vCPU-hours."]}}